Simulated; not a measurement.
{"formula": "Fe5As", "space_group": "Cmmm", "property": "Bader charges", "method": {"name": "r²SCAN, with Bader's analysis of the density", "program": "our DFT code", "known_error": "In our tests on over 100 crystals, our DFT code's and VASP's mean charges of an element differed by 0.01 e in the median, and by about 0.3 e at most, in perchlorates, where our DFT code's match a calculation with all the electrons."}, "notes": ["Sites are numbered by element in the order of the structure's list, and are given only where an element's atoms differ by 0.05 e or more.", "A Bader charge is not an oxidation state: in a salt it's usually smaller, and in an alloy it also counts how the atoms share the space.", "Our own script averages the atoms' charges, and gives any maximum of the density on a bond between two like atoms of a non-metal or metalloid to those atoms.", "Electrons between the atoms, as in an electride, count as an atom's unless the density has a maximum there.", "The remaining notes are on the crystal's structure and ground state.", "r²SCAN puts the magnetic metals Cr, Fe and Co too low in energy beside many of their compounds, so one that has been made can seem unstable, most of all where that element is among its competing phases.", "r²SCAN can give a metal moments that are too large, or that the real one lacks, and can choose the wrong order."], "values": {"mean_charges_e": {"Fe": 0.14, "As": -0.72}, "charges_of_unlike_sites_e": {"Fe1": 0.19, "Fe2": 0.14, "Fe3": 0.13}, "mean_basin_volumes_Å3": {"Fe": 11.5, "As": 16.2}}, "structure": {"cell": {"a": 3.179, "b": 11.742, "c": 3.953}, "sites": [["Fe", "2a", 0, 0, 0], ["Fe", "4i", 0, 0.3336, 0], ["Fe", "4j", 0, 0.1684, 0.5], ["As", "2c", 0.5, 0, 0.5]], "relaxed_in": "r²SCAN", "starting_structure": "a calculated one from the Alexandria database"}, "ground_state": {"method": "r²SCAN", "program": "our DFT code", "energy_above_hull_meV_per_atom": 40, "magnetic_order": "ferromagnetic"}, "run_times": {"this_property": ["Our DFT code, r²SCAN single point with Bader charges (6 atoms, 1,536 k-points, spin-polarised): 68 s on 16 vCPUs (Intel Xeon)."]}}